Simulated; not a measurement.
{"formula": "Cs2BaSnO4", "space_group": "I-4", "property": "refractive index and optical absorption", "method": {"name": "r²SCAN+rVV10 by independent particles, moved to HSE06's gap, without excitons, local fields, phonons or spin–orbit coupling", "program": "dft", "known_error": "In our tests on 54 crystals with direct gaps over 1.2 eV, it missed the refractive index measured below the gap by 3% on average, while Abbe numbers were about a quarter too high, and absorption near the edge was often only half the measured."}, "notes": ["The remaining notes are on the crystal's structure and ground state.", "The gap in r²SCAN+rVV10 is typically 20 to 30% too narrow, by our tests."], "values": {"refractive_index_at_long_wavelengths": 1.77, "electronic_permittivity": 3.14, "refractive_index_at_589_nm": 1.81, "refractive_index_at_589_nm_by_polarisation": {"across c": 1.82, "along c": 1.78}, "birefringence_at_long_wavelengths": 0.042, "birefringence_at_589_nm": 0.045, "abbe_number": 33, "onset_of_direct_absorption_at_1_per_μm_eV": 4.67, "onset_above_band_gap_eV": 0.45, "onset_of_direct_absorption_at_10_per_μm_eV": 5.23, "direct_absorption_at_589_nm_per_μm": 0, "efficiency_of_an_ideal_solar_cell_0.5_μm_thick_by_direct_absorption_percent": 0.0}, "structure": {"cell": {"a": 6.701, "c": 8.474}, "sites": [["Cs", "2a", 0, 0, 0], ["Cs", "2c", 0, 0.5, 0.25], ["Ba", "2b", 0, 0, 0.5], ["Sn", "2d", 0, 0.5, 0.75], ["O", "8g", 0.1525, 0.2993, 0.6309]], "relaxed_in": "r²SCAN+rVV10", "starting_structure": "a calculated one from the Alexandria database"}, "ground_state": {"method": "r²SCAN+rVV10", "program": "dft", "energy_above_hull_meV_per_atom": 100, "magnetic_order": "none"}, "notes_on_the_results": {"notes": ["Every transition is moved up by 1.03 eV, which makes the least direct gap 4.29 eV, as in HSE06. The band gap in HSE06 is 4.22 eV, and without phonons nothing is absorbed between the two.", "The transition across r²SCAN+rVV10's least direct gap, at Γ, is weak: its Kane energy 2|p|²/m is 0.31 eV, as a mean over polarisations (0.47 across c and 0.00 along c). That is summed over the 2 transitions within about 0.03 eV of the lowest. The first transition at that point whose mean Kane energy is 1 eV or more lies 0.40 eV higher.", "Direct absorption that is under 1 per μm, but can still matter in a thick piece, begins at the least direct gap of 4.29 eV.", "The polarisations' onsets lie close together: their spread, from where one reaches 1 per μm to where all do, is 0.05 eV.", "Up to 11 eV, the mean ε₂, smoothed by 0.1 eV, has peaks of 2.6 at 6.0 eV, 3.0 at 7.8 eV and 3.3 at 9.0 eV.", "The onsets share the error of HSE06's gap. In our tests on crystals other than halides to which it gave 4 to 6 eV, HSE06 missed 14 measured band gaps by 0.4 eV on average, nearly always too narrow, and 28 edges of absorption by as much, either way."]}, "run_times": {"this_property": ["HSE06 single point with band energies (8 atoms, 3×3×3 k-mesh, bands at 5 k-points): 16 s on 16 vCPUs (Intel Xeon).", "r²SCAN+rVV10 single point with independent-particle optics (8 atoms, 108 k-points, 74 bands, k·p interpolation between the k-points): 15 s on 4 vCPUs (AMD EPYC).", "r²SCAN+rVV10 single point with independent-particle optics (8 atoms, 108 k-points, 1 k-point for the optics, 22 empty bands): 29 s on 4 vCPUs (Intel Xeon).", "Together these used 7.2 vCPU-minutes."]}}